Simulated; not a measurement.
{"material": "amorphous Zr₇₅Ti₁₈Si₇", "nominal_atomic_percent": {"Si": 7.0, "Ti": 18.0, "Zr": 75.0}, "how_its_cells_were_made": "The learned potential PET-MAD-S 1.6 cooled 6 melts of about 100 atoms (starting temperature 2200 to 2500 K) at 25 to 76 K/ps, with its pressure corrected to DFT's, to 45% of their starting temperature, and then to 300 K in a few ps. VASP, in r²SCAN at one k-point, without spin, then relaxed each glass's atoms and volume at 0 K. So fast a quench leaves more disorder than a real glass has, and the composition may really crystallise or unmix.", "cell": "Number 6 of 6. One cell's values scatter about the glass's.", "atoms_in_the_cell": {"Si": 7, "Ti": 18, "Zr": 75}, "structure": {"method": "A learned potential's quench, relaxed in r²SCAN by VASP.", "cubic_cell_side_angstrom": 12.906, "positions_angstrom": {"Si": [[1.46, 3.38, 6.73], [8.06, 4.58, 6.8], [1.12, 2.43, 2.19], [11.37, 4.94, 2.55], [9.72, 11.47, 6.24], [4.02, 0.83, 10.71], [10.41, 8.21, 0.41]], "Ti": [[2.23, 5.93, 11.65], [5.44, 4.88, 6.83], [10.09, 9.56, 4.38], [2.8, 5.64, 6.36], [11.49, 2.17, 3.17], [12.44, 5.45, 10.78], [12.56, 7.68, 8.82], [3.82, 10.12, 6.57], [9.3, 2.43, 8.04], [10.31, 12.4, 2.24], [6.52, 2.18, 7.3], [1.22, 1.5, 4.54], [12.52, 8.15, 11.84], [9.92, 7.17, 2.86], [7.39, 5.91, 4.65], [1.55, 8.0, 6.45], [9.02, 9.89, 1.73], [3.47, 8.0, 8.3]], "Zr": [[3.97, 4.6, 4.18], [3.46, 10.87, 9.64], [1.7, 5.39, 8.88], [4.64, 0.0, 7.99], [3.7, 2.91, 8.65], [5.96, 9.81, 8.51], [1.45, 0.64, 7.31], [11.66, 9.48, 6.7], [9.38, 12.8, 10.51], [4.86, 8.62, 11.11], [12.58, 5.62, 6.68], [0.06, 12.84, 1.98], [11.2, 12.87, 8.04], [3.74, 1.7, 2.9], [5.93, 9.41, 0.91], [7.3, 6.73, 11.09], [4.79, 6.26, 0.0], [5.03, 7.55, 5.82], [10.34, 5.08, 8.47], [10.18, 4.5, 5.03], [7.35, 4.36, 9.43], [2.76, 8.5, 0.73], [9.15, 9.83, 8.56], [2.67, 4.54, 1.33], [7.87, 12.63, 7.97], [9.32, 1.27, 5.37], [1.35, 12.82, 10.16], [1.18, 10.5, 7.74], [11.92, 10.38, 9.92], [12.51, 2.76, 8.93], [12.22, 7.27, 4.32], [5.99, 12.79, 5.33], [4.68, 5.85, 9.61], [6.26, 11.69, 10.7], [10.19, 7.55, 10.39], [5.56, 12.13, 2.36], [2.63, 11.32, 2.16], [1.13, 10.01, 4.61], [7.42, 9.77, 6.14], [5.71, 3.76, 1.81], [12.01, 12.29, 4.9], [8.71, 4.34, 2.42], [4.52, 9.78, 3.88], [1.8, 8.64, 10.54], [7.45, 3.84, 12.5], [10.27, 3.16, 10.83], [7.35, 8.68, 3.59], [3.89, 2.2, 5.92], [12.21, 0.89, 11.81], [7.88, 1.38, 2.52], [8.2, 11.65, 3.9], [12.19, 9.6, 2.17], [0.78, 4.43, 3.98], [12.59, 3.65, 0.38], [7.22, 7.07, 8.13], [6.76, 3.13, 4.7], [2.35, 1.18, 0.11], [9.6, 7.19, 6.18], [4.47, 3.54, 11.71], [10.83, 10.95, 12.63], [1.61, 3.02, 10.91], [3.04, 12.36, 4.94], [9.78, 1.83, 0.4], [2.37, 7.26, 3.63], [0.19, 6.67, 1.28], [7.97, 12.13, 0.28], [0.89, 10.85, 12.63], [6.76, 1.67, 10.19], [8.3, 9.55, 11.58], [5.67, 1.16, 0.08], [3.91, 11.37, 12.49], [5.36, 6.78, 2.75], [11.87, 2.38, 6.16], [7.85, 6.97, 0.97], [10.18, 5.5, 12.77]]}}, "density": {"method": "The volume that VASP's r²SCAN gave after the learned potential's quench.", "known_error": "Against 31 measured amorphous metals it was 3% high on average, and its root-mean-square error in a change was 9%.", "g_per_cm3": 6.1}, "resistivity": {"method": "Calculated by the Kubo–Greenwood formula, in r²SCAN without spin, by our plane-wave PAW DFT code, at 500 eV on a shifted 3×3×3 mesh. The formula's delta function is broadened to a half-width of 0.1 eV at 1/e of its height. The conductivity is averaged over the axes. The structure is VASP's relaxed one, with no thermal motion, so the temperature enters only by the Fermi function. Spin–orbit coupling, localisation beyond the cell, and a real sample's impurities, voids and surfaces are left out.", "known_error": "It narrowly missed our bar on 93 measured amorphous metals with under 40% of Mn, Fe and Co. It was about 10% low on average, and the root-mean-square error of the logarithm was 26% (32% among films), against 53% for one constant. By a split made afterwards, the 71 that are based on transition metals give 21% against 28%, with 83% of clearly different pairs in the right order, where our bar is 85%. All ten that measure over 300 µΩ cm came out at 0.4 to 0.7 of that. Only one of the 93 held nitrogen, and none was a boride or phosphide of an early transition metal.", "cautions": ["Some of these results are doubtful; see the notes after them."], "at_300_k_microohm_cm": 169.0, "at_other_broadenings_microohm_cm": {"0.05 eV": 173.0, "0.2 eV": 160.0, "0.4 eV": 148.0}, "notes_on_the_results": {"cautions": ["In this cell, the program found no broadening at which the conductivity is level at 300 K.", "Among the checked alloys that were calculated at 100 to 200 µΩ cm, one constant did as well as this method (22%), so a small difference from another such alloy may not be real."]}}, "density_of_states": {"method": "Our sums over the same levels, in r²SCAN without spin, by our plane-wave PAW DFT code, each broadened by exp(−x²/s²) with s = 0.15 eV, and counting both spins.", "known_error": "It wasn't checked against measurements. A measured Sommerfeld coefficient is larger than the bare one, by the electrons' coupling to vibrations and spins.", "at_the_fermi_level_per_ev_and_atom": 1.1}, "run_times": ["r²SCAN ground state and Kubo–Greenwood sums in our DFT code (100 atoms): 403 s on 16 vCPUs (AMD EPYC)."]}